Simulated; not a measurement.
{"material": "amorphous SiO₂/largely crystalline HfO₂ with an oxide layer of 75% Ga and 25% Ba", "family": "dipole layers between amorphous silica and largely crystalline hafnia", "design": {"dopant": "Ga", "codopant": "Ba", "share": 25}, "added_cations_1e14_per_cm2": {"Ba": 1.81, "Ga": 5.44}, "method": "Learned potentials made this structure. NEP89 quenched the two films, and PET-MAD relaxed them, and then, with every mass set to 25 u, melted the middle of the stack at 5000 K, held it at 3200 K for 4.5 ps, cooled it to 1400 K in 9 ps and then to 100 K, and relaxed it. r²SCAN at 500 eV (PAW, Γ point, dipole correction) then relaxed it for up to 12 steps, towards 0.12 eV/Å. Atoms tagged 0 stayed where the potentials put them, and those tagged 2 moved as one body. The undoped stacks' and crystalline oxides' values were calculated beforehand in the DFT code, with the same PAW files. A threshold shift is the vacuum step of a blank, which is the same stack with a layer of HfO₂, less this stack's.", "check_against_measurements": "This method missed its check: for six elements, differences between mean shifts were 0.32 V off, where 0.25 was allowed and predicting no change gives 0.44. That supports a large change's direction, and not its size. The other quantities are unchecked. No measured shift was compared for Ba. No measured shift was compared for Ga.", "limits": "There is no silicon channel, gate metal or fixed charge, and the layer was put at the interface by hand. The potentials have no explicit long-range electrostatics. PET-MAD's energies favour large dipoles more than r²SCAN's do, so it probably exaggerates differences between layers. The slab's free faces can set its gap. The melt's height is fixed by an assumed volume for each oxide, which the added thickness mostly repeats.", "note": "This is one small glass. Its step scatters from glass to glass by 0.6 to 1.2 V, depending on the layer, so only the mean of many is a prediction. A state's shares are as the DFT code divides it among the atoms, and another division would give other shares.", "zero_of_the_shifts": "The blank only adds HfO₂ to HfO₂, which should shift nothing, yet its vacuum step lies 0.26 ± 0.05 V from that of the stack with no layer, for an unknown cause. So the zero of these shifts is unsure by about that much, and those from the blank were mostly more negative than the measured ones.", "threshold_shift_of_all_cells_V": {"mean": -0.39, "standard_error": 0.079, "cells": 128, "mean_from_the_stack_with_no_layer": -0.126}, "r2SCAN": {"vacuum_step_hafnia_less_silica_eV": -1.565, "slab_gap_eV": 3.765, "highest_filled_state_shares": {"O": 0.94, "Si": 0.04, "Hf": 0.0, "Ba": 0.02, "Ga": 0.0}, "lowest_empty_state_shares": {"O": 0.49, "Si": 0.0, "Hf": 0.49, "Ba": 0.0, "Ga": 0.01}, "threshold_shift_V": -0.11, "largest_force_left_eV_per_angstrom": 0.044, "dopants": {"Ba": {"effective_coordination_number": 5.43, "oxygen_bond_angstrom": 2.779, "share_of_its_oxygens_on_Si": 0.58, "share_of_its_oxygens_on_Hf": 0.5}, "Ga": {"effective_coordination_number": 4.25, "oxygen_bond_angstrom": 1.87, "share_of_its_oxygens_on_Si": 0.41, "share_of_its_oxygens_on_Hf": 0.59}}, "Si_O_Si_bridges": 40, "oxygens_on_one_Si": 16, "O_O_bonds": 0}, "structure_from_the_learned_potentials": {"cell_angstrom": [10.5, 10.5, 29.0], "elements": "O O O Si O O O Si Si Si O O O O Si O O O O O O O O O O Si Si O O O Si Si O Si O O Si O O O Si Si Si O Si O O Si O O O O O O O O Si O Si O O Si Si O Si O Si Si O Si O O O Hf O O Hf O O Hf O O O Hf O O Hf Hf Hf O O Hf Hf O O O Hf Hf O O O O O O O Hf O Hf Hf Hf O O O O O O O Hf O O Hf O O Hf O Hf O O O Hf Hf O Hf O O O O O O O O Hf Hf O Ba O O Ba O Ga Ga Ga O O Ga O O O Ga O Ga O O", "tags": "1001110110101101100000101001101011100010000010100111001000101100001101112212211111121222211122112122221221111212122211112211211111112121122221211111111111111111111", "positions_angstrom": [[9.025, 0.15, 12.325], [8.244, 7.063, 5.193], [1.873, 1.411, 7.012], [2.474, 4.989, 11.15], [0.704, 6.264, 14.656], [2.11, 6.352, 10.301], [1.326, 9.439, 7.281], [7.321, 6.198, 11.016], [9.824, 2.65, 9.621], [7.905, 9.722, 8.488], [4.977, 3.454, 13.409], [9.821, 8.393, 6.471], [8.735, 6.656, 11.524], [1.292, 4.41, 12.12], [4.308, 3.884, 6.401], [3.456, 0.947, 11.526], [5.148, 3.463, 10.589], [9.495, 9.501, 8.818], [7.973, 9.884, 5.278], [5.726, 4.216, 5.678], [7.394, 2.097, 5.545], [3.8, 10.243, 7.506], [1.343, 1.913, 13.222], [7.485, 3.846, 7.594], [7.355, 5.733, 9.428], [7.238, 3.66, 5.982], [0.405, 1.994, 6.761], [0.607, 2.406, 10.598], [6.577, 5.088, 11.97], [1.698, 5.361, 7.748], [6.088, 8.979, 10.956], [2.68, 9.256, 8.129], [2.704, 3.927, 9.98], [3.206, 9.945, 10.985], [8.609, 1.806, 10.29], [7.784, 0.582, 7.607], [1.443, 4.853, 6.217], [3.001, 4.612, 5.707], [3.844, 5.292, 11.971], [8.394, 4.509, 5.203], [8.338, 4.94, 8.452], [3.43, 1.327, 7.402], [1.965, 6.646, 8.687], [0.536, 7.417, 8.744], [8.5, 1.663, 11.917], [4.382, 4.26, 8.005], [9.428, 4.205, 9.43], [0.031, 8.687, 7.874], [7.431, 8.528, 7.45], [2.245, 9.683, 9.668], [4.567, 9.248, 10.486], [7.966, 0.815, 17.546], [0.649, 3.451, 6.125], [0.347, 5.81, 5.414], [7.089, 9.672, 9.854], [4.195, 2.248, 6.314], [9.213, 5.822, 5.729], [9.158, 5.789, 7.356], [5.191, 4.273, 12.028], [9.852, 1.128, 5.881], [2.813, 4.911, 14.881], [0.597, 2.914, 12.149], [8.248, 0.815, 6.054], [3.086, 7.684, 8.068], [8.273, 8.459, 6.034], [10.147, 2.132, 8.157], [1.315, 4.976, 15.443], [4.093, 3.39, 9.371], [3.798, 1.894, 8.874], [8.369, 4.394, 16.653], [2.464, 9.314, 12.348], [6.221, 7.396, 10.969], [9.211, 1.077, 21.531], [5.288, 9.913, 22.232], [5.194, 2.307, 19.738], [4.014, 2.771, 23.43], [5.487, 6.234, 21.919], [0.254, 10.256, 19.559], [9.571, 7.957, 21.026], [0.73, 4.625, 18.772], [0.557, 3.555, 15.355], [9.75, 8.247, 17.791], [7.238, 4.723, 17.908], [2.907, 7.796, 23.176], [4.424, 4.42, 18.17], [1.119, 4.447, 21.737], [5.381, 2.7, 21.889], [7.841, 1.034, 23.068], [0.45, 6.443, 21.719], [6.95, 0.261, 14.796], [10.362, 2.851, 19.76], [0.66, 1.609, 15.362], [2.667, 4.45, 23.039], [3.468, 9.751, 23.625], [9.045, 3.998, 21.396], [9.638, 5.743, 19.531], [0.049, 2.645, 21.996], [9.5, 1.174, 18.854], [6.087, 8.182, 22.721], [6.936, 6.021, 23.417], [3.874, 4.354, 21.394], [6.402, 4.419, 21.512], [8.148, 9.896, 19.631], [8.801, 9.555, 23.03], [1.213, 8.391, 22.267], [1.277, 9.614, 17.831], [4.625, 6.507, 19.382], [4.065, 0.263, 16.162], [8.382, 4.107, 19.555], [8.062, 7.655, 22.591], [1.303, 8.455, 16.222], [9.21, 2.704, 23.549], [2.773, 0.64, 17.714], [1.536, 2.78, 23.602], [1.638, 6.205, 23.48], [1.191, 0.788, 22.061], [0.229, 0.946, 17.244], [5.678, 5.889, 17.58], [5.392, 9.69, 20.032], [6.663, 7.598, 18.128], [10.299, 9.884, 21.468], [3.941, 7.824, 21.518], [7.69, 3.292, 15.715], [3.884, 2.438, 18.225], [6.225, 0.091, 23.807], [10.062, 7.44, 15.876], [5.36, 0.908, 17.565], [1.218, 5.408, 17.028], [7.25, 6.957, 20.83], [4.297, 8.456, 18.963], [6.503, 0.733, 19.208], [9.271, 8.517, 14.455], [7.973, 4.347, 22.915], [4.242, 8.864, 16.908], [6.504, 0.972, 21.503], [2.414, 8.694, 19.123], [9.382, 0.988, 14.92], [6.735, 2.786, 23.398], [9.366, 6.08, 22.927], [3.891, 0.974, 21.554], [4.092, 6.062, 23.438], [8.339, 7.94, 19.204], [2.767, 1.17, 23.2], [1.765, 5.992, 19.894], [3.236, 7.506, 14.537], [8.798, 5.821, 16.11], [2.172, 0.31, 15.069], [10.37, 8.331, 11.522], [7.824, 2.238, 19.572], [5.956, 0.681, 13.205], [4.407, 4.013, 15.062], [3.388, 5.048, 19.694], [9.514, 2.826, 12.543], [4.0, 2.538, 16.14], [2.736, 0.598, 13.219], [6.341, 9.559, 12.432], [4.404, 0.414, 14.105], [5.231, 5.588, 15.718], [7.813, 1.494, 15.883], [2.343, 3.432, 19.091], [8.52, 10.059, 13.998], [9.441, 3.719, 17.713], [7.002, 1.912, 12.421]]}, "structure_after_r2SCAN": {"cell_angstrom": [10.5, 10.5, 29.0], "elements": "O O O Si O O O Si Si Si O O O O Si O O O O O O O O O O Si Si O O O Si Si O Si O O Si O O O Si Si Si O Si O O Si O O O O O O O O Si O Si O O Si Si O Si O Si Si O Si O O O Hf O O Hf O O Hf O O O Hf O O Hf Hf Hf O O Hf Hf O O O Hf Hf O O O O O O O Hf O Hf Hf Hf O O O O O O O Hf O O Hf O O Hf O Hf O O O Hf Hf O Hf O O O O O O O O Hf Hf O Ba O O Ba O Ga Ga Ga O O Ga O O O Ga O Ga O O", "tags": "1001110110101101100000101001101011100010000010100111001000101100001101112212211111121222211122112122221221111212122211112211211111112121122221211111111111111111111", "positions_angstrom": [[9.109, 0.346, 12.335], [8.244, 7.063, 5.193], [1.873, 1.411, 7.012], [2.555, 5.064, 11.125], [0.966, 6.758, 14.338], [2.165, 6.408, 10.29], [1.326, 9.439, 7.281], [7.318, 6.313, 10.927], [9.844, 2.704, 9.592], [7.905, 9.722, 8.488], [5.085, 3.627, 13.382], [9.821, 8.393, 6.471], [8.715, 6.841, 11.402], [1.336, 4.55, 12.081], [4.308, 3.884, 6.401], [3.461, 1.132, 11.478], [5.212, 3.492, 10.554], [9.495, 9.501, 8.818], [7.973, 9.884, 5.278], [5.726, 4.216, 5.678], [7.394, 2.097, 5.545], [3.8, 10.243, 7.506], [1.39, 2.093, 13.128], [7.485, 3.846, 7.594], [7.34, 5.777, 9.372], [7.238, 3.66, 5.982], [0.405, 1.994, 6.761], [0.642, 2.499, 10.549], [6.656, 5.18, 11.9], [1.698, 5.361, 7.748], [6.099, 9.058, 10.946], [2.68, 9.256, 8.129], [2.754, 3.957, 9.994], [3.219, 10.117, 10.965], [8.621, 1.886, 10.257], [7.784, 0.582, 7.607], [1.443, 4.853, 6.217], [3.001, 4.612, 5.707], [3.943, 5.373, 11.89], [8.394, 4.509, 5.203], [8.338, 4.94, 8.452], [3.43, 1.327, 7.402], [1.965, 6.646, 8.687], [0.536, 7.417, 8.744], [8.544, 1.817, 11.876], [4.382, 4.26, 8.005], [9.447, 4.257, 9.427], [0.031, 8.687, 7.874], [7.431, 8.528, 7.45], [2.271, 9.742, 9.668], [4.586, 9.405, 10.514], [8.252, 1.347, 17.432], [0.649, 3.451, 6.125], [0.347, 5.81, 5.414], [7.092, 9.741, 9.851], [4.195, 2.248, 6.314], [9.213, 5.822, 5.729], [9.158, 5.789, 7.356], [5.283, 4.356, 11.956], [9.852, 1.128, 5.881], [3.069, 5.39, 14.784], [0.62, 3.071, 12.066], [8.248, 0.815, 6.054], [3.086, 7.684, 8.068], [8.273, 8.459, 6.034], [10.147, 2.132, 8.157], [1.525, 5.476, 15.171], [4.12, 3.388, 9.368], [3.798, 1.894, 8.874], [8.547, 4.874, 16.47], [2.528, 9.523, 12.371], [6.168, 7.469, 10.898], [9.486, 1.682, 21.34], [5.562, 10.518, 22.041], [5.469, 2.893, 19.547], [4.288, 3.376, 23.238], [5.761, 6.839, 21.728], [0.508, 10.852, 19.39], [9.864, 8.538, 20.85], [0.946, 5.187, 18.55], [0.78, 4.05, 15.109], [10.098, 8.824, 17.646], [7.421, 5.242, 17.71], [3.182, 8.401, 22.984], [4.651, 5.002, 17.95], [1.394, 5.052, 21.545], [5.655, 3.306, 21.698], [8.116, 1.639, 22.876], [0.724, 7.048, 21.528], [7.143, 0.563, 14.794], [10.633, 3.474, 19.586], [0.851, 2.104, 15.23], [2.942, 5.054, 22.847], [3.743, 10.356, 23.433], [9.32, 4.621, 21.204], [9.862, 6.324, 19.276], [0.323, 3.25, 21.805], [9.784, 1.792, 18.698], [6.361, 8.787, 22.53], [7.21, 6.626, 23.225], [4.148, 4.959, 21.202], [6.676, 5.024, 21.321], [8.411, 10.444, 19.514], [9.076, 10.16, 22.838], [1.487, 8.996, 22.075], [1.506, 10.12, 17.668], [4.941, 7.038, 19.275], [4.338, 0.67, 16.129], [8.578, 4.702, 19.378], [8.337, 8.26, 22.399], [1.67, 8.871, 16.113], [9.484, 3.309, 23.358], [3.098, 1.107, 17.681], [1.811, 3.384, 23.41], [1.912, 6.81, 23.289], [1.466, 1.393, 21.87], [0.543, 1.518, 17.128], [5.916, 6.486, 17.372], [5.645, 10.271, 19.863], [7.062, 8.073, 17.919], [10.573, 10.489, 21.276], [4.215, 8.429, 21.326], [7.85, 3.755, 15.558], [4.129, 2.973, 18.059], [6.499, 0.696, 23.616], [10.443, 7.82, 15.839], [5.685, 1.474, 17.364], [1.281, 5.998, 16.737], [7.53, 7.545, 20.652], [4.447, 8.977, 18.98], [6.788, 1.297, 19.05], [9.584, 8.891, 14.451], [8.248, 4.952, 22.723], [4.537, 9.281, 16.921], [6.779, 1.577, 21.311], [2.567, 9.231, 19.04], [9.558, 1.426, 14.886], [7.009, 3.391, 23.206], [9.64, 6.685, 22.735], [4.165, 1.579, 21.362], [4.367, 6.667, 23.247], [8.639, 8.5, 19.034], [3.041, 1.775, 23.009], [2.022, 6.54, 19.649], [3.631, 7.946, 14.377], [9.042, 6.278, 15.925], [2.378, 0.809, 15.094], [10.497, 8.296, 11.782], [8.092, 2.824, 19.426], [6.116, 0.74, 13.18], [4.644, 4.449, 14.958], [3.645, 5.588, 19.485], [9.539, 3.023, 12.455], [4.193, 2.989, 16.014], [2.849, 0.816, 13.21], [6.388, 9.598, 12.434], [4.545, 0.505, 14.056], [5.514, 6.043, 15.515], [7.943, 1.957, 15.764], [2.573, 4.002, 18.846], [8.786, 10.419, 14.08], [9.63, 4.21, 17.537], [7.041, 2.043, 12.374]]}, "run_times": ["melt and quench of 2 cells with the learned potential PET-MAD, 64 runs (163 atoms): 2,168 to 7,586 s each on 4 vCPUs (AMD EPYC, Intel Xeon).", "r²SCAN relaxation, 128 runs (163 atoms): 116 to 710 s each on 16 vCPUs (AMD EPYC, Intel Xeon).", "HSE06 single point, 4 runs (163 atoms): 454 to 679 s each on 16 vCPUs (AMD EPYC)."]}